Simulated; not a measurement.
{"series": "Metals through monolayer GaS with no defect", "what_changes": "the metal", "about": "These values are gathered from the members' own records, and the series may have further members that aren't given here. A pair of members is compared in the methods that have both. The methods disagree on it if two put it in opposite orders, each by more than any stated margin, and it's otherwise too close to tell if one is within that margin. Signs are counted likewise. A percentage is null where the mean size is within the margin. Agreement between methods doesn't show that they're right.", "quantities": [{"quantity": "the barrier for one neutral atom to pass through, from where it lands on the upper face (0 where it falls into the opening; a low one can hide a deep trap, as it leaves out the energy to get away), in eV", "methods_and_checks": ["Plane-wave PAW DFT in our DFT code, on a neutral, free-standing sheet. r²SCAN+rVV10 (in TaS₂ and NbS₂, rev-vdW-DF2) relaxed the minima and paths, which the learned potential PET-MAD-S 1.6 proposed, and the other functionals are single points at its structures. The barriers are unchecked, as we found no measured one for a metal's passage through a known opening. Against related measurements, mostly on supported sheets or bulk crystals, r²SCAN+rVV10 missed two of our marks. Taking a top under the free atom's energy plus 0.3 eV as passable, it gave 4 of 5 reported outcomes (3 of them inferred with DFT's help), but not the only one that was blocked, Au at bilayer silica. For K on graphene it gave a binding 46% (0.46 eV) stronger, and a height just over 7% lower, than those on graphite, against marks of 25% and 7%. It met our marks on 6 bond lengths in graphene's holes (1.2% off on average; 4 are EXAFS fits of N-doped carbon powders) and on adatoms' sites and magnetism (5 of 6 right, but not Co's site). The search can miss a lower path or minimum. A second one, with other random starts and twice the effort, moved 5 of 58 random cases' barriers by over 0.1 eV: one down by 0.4 eV (53%), and four up by 8 to 14%. Another learned potential led DFT to a barrier over 0.1 eV lower in 2 of 27 (by 4 to 5%), and to such a deeper minimum in 1 of 28 (by 7% of its binding). Cells about twice as large moved 10 barriers by 0.05 eV on average (1.5% of their mean, but 45% of the smallest), and their binding energies by up to 7%, though the cases that depend most on the k-mesh weren't among them. In 4 cases VASP, on the same structures, differed by up to 0.02 eV in the barrier (at most 8%) and up to 0.13 eV in the binding energy (29% of that one)."], "members": [{"member": "Li", "r²SCAN+rVV10": 1.16, "HSE06+rVV10": 1.15, "rev-vdW-DF2": 1.23, "RPBE": 1.17}, {"member": "Na", "r²SCAN+rVV10": 2.29, "HSE06+rVV10": 2.31, "rev-vdW-DF2": 2.28, "RPBE": 2.29}, {"member": "Mg", "note": "The highest hop stays outside the sheet, on one face, so the crossing itself is easier than the barrier.", "r²SCAN+rVV10": 1.25, "HSE06+rVV10": 1.46, "rev-vdW-DF2": 1.45, "RPBE": 1.51}, {"member": "Al", "r²SCAN+rVV10": 1.22, "HSE06+rVV10": 1.24, "rev-vdW-DF2": 1.62, "RPBE": 1.63}, {"member": "K", "r²SCAN+rVV10": 4.12, "HSE06+rVV10": 4.04, "rev-vdW-DF2": 3.94, "RPBE": 4.43}, {"member": "Ca", "r²SCAN+rVV10": 2.43, "HSE06+rVV10": 2.45, "rev-vdW-DF2": 2.47}, {"member": "Sc", "note": "A trap lies on the path, out of which the atom has to climb about 1.8 eV in r²SCAN+rVV10, more than the barrier from above. The highest hop stays outside the sheet, on one face, so the crossing itself is easier than the barrier. A negative barrier means that those single points put the top's structure under the landing's, so that they show no barrier at that structure.", "r²SCAN+rVV10": 0.14, "HSE06+rVV10": -0.01, "rev-vdW-DF2": 0.34, "RPBE": 0.25}, {"member": "Ti", "note": "A trap lies on the path, out of which the atom has to climb about 2.1 eV in r²SCAN+rVV10, more than the barrier from above. The highest hop stays outside the sheet, on one face, so the crossing itself is easier than the barrier. A negative barrier means that those single points put the top's structure under the landing's, so that they show no barrier at that structure.", "r²SCAN+rVV10": 0.04, "HSE06+rVV10": 0.02, "rev-vdW-DF2": -0.01, "RPBE": 0.01}, {"member": "V", "note": "A trap lies on the path, out of which the atom has to climb about 1.5 eV in r²SCAN+rVV10, more than the barrier from above. In r²SCAN+rVV10 the cell's moment is 1 μB at the upper landing and 3 at the top, so the barrier assumes that the spin changes freely on the way.", "r²SCAN+rVV10": 0.81, "HSE06+rVV10": 0.78, "rev-vdW-DF2": 0.85, "RPBE": 1.0}, {"member": "Cr", "r²SCAN+rVV10": 1.12, "HSE06+rVV10": 1.27, "rev-vdW-DF2": 0.92, "RPBE": 1.09}, {"member": "Mn", "note": "A trap lies on the path, out of which the atom has to climb about 1.4 eV in r²SCAN+rVV10, more than the barrier from above. In r²SCAN+rVV10 the cell's moment is 5 μB at the upper landing and 3 at the top, so the barrier assumes that the spin changes freely on the way.", "r²SCAN+rVV10": 0.62, "HSE06+rVV10": 1.07, "rev-vdW-DF2": 0.17, "RPBE": 0.44}, {"member": "Fe", "note": "From above the atom can stop at a height of 3.9 Å, but a way that never rises more than 0.1 eV above that leads on to a minimum that is 1.11 eV lower, in r²SCAN+rVV10 on the coarser k-mesh, if the spin changes freely. So that minimum is taken as the landing. A trap lies on the path, out of which the atom has to climb about 1.7 eV in r²SCAN+rVV10, more than the barrier from above.", "r²SCAN+rVV10": 0.9, "HSE06+rVV10": 0.8, "rev-vdW-DF2": 0.89, "RPBE": 0.98}, {"member": "Co", "note": "From above the atom can stop at a height of 2.9 Å, but a way that never rises more than 0.1 eV above that leads on to a minimum that is 0.26 eV lower, in r²SCAN+rVV10 on the coarser k-mesh. So that minimum is taken as the landing. A trap lies on the path, out of which the atom has to climb about 1.9 eV in r²SCAN+rVV10, more than the barrier from above.", "r²SCAN+rVV10": 0.58, "HSE06+rVV10": 0.57, "rev-vdW-DF2": 0.6, "RPBE": 0.67}, {"member": "Ni", "note": "A trap lies on the path, out of which the atom has to climb about 1.8 eV in r²SCAN+rVV10, more than the barrier from above.", "r²SCAN+rVV10": 0.85, "HSE06+rVV10": 0.78, "rev-vdW-DF2": 0.79, "RPBE": 0.83}, {"member": "Cu", "note": "The finer k-mesh moved r²SCAN+rVV10's barrier from 0.48 to 0.40 eV, so it probably depends on the cell's size too.", "r²SCAN+rVV10": 0.4, "HSE06+rVV10": 0.53, "rev-vdW-DF2": 0.53, "RPBE": 0.65}, {"member": "Zn", "r²SCAN+rVV10": 1.8, "HSE06+rVV10": 1.93, "rev-vdW-DF2": 2.27, "RPBE": 2.56}, {"member": "Ga", "r²SCAN+rVV10": 1.75, "HSE06+rVV10": 1.77, "rev-vdW-DF2": 2.05, "RPBE": 2.14}, {"member": "Sr", "note": "A trap lies on the path, out of which the atom has to climb about 3.3 eV in r²SCAN+rVV10, more than the barrier from above.", "r²SCAN+rVV10": 3.16, "HSE06+rVV10": 3.01, "rev-vdW-DF2": 3.19, "RPBE": 3.54}, {"member": "Y", "note": "A trap lies on the path, out of which the atom has to climb about 2.6 eV in r²SCAN+rVV10, more than the barrier from above. In r²SCAN+rVV10 the cell's moment is 1 μB at the upper landing and 3 at the top, so the barrier assumes that the spin changes freely on the way.", "r²SCAN+rVV10": 0.55, "HSE06+rVV10": 0.6, "rev-vdW-DF2": 0.47, "RPBE": 0.51}, {"member": "Zr", "note": "A trap lies on the path, out of which the atom has to climb about 2.8 eV in r²SCAN+rVV10, more than the barrier from above. In r²SCAN+rVV10 the cell's moment is 2 μB at the upper landing and 0 at the top, so the barrier assumes that the spin changes freely on the way. At the landing from above the guest has pulled one of the sheet's atoms from its place, so the opening has changed.", "HSE06+rVV10": 0.89, "rev-vdW-DF2": 0.88, "RPBE": 1.15}, {"member": "Nb", "note": "A trap lies on the path, out of which the atom has to climb about 2.1 eV in r²SCAN+rVV10, more than the barrier from above. The highest hop stays outside the sheet, on one face, so the crossing itself is easier than the barrier. A negative barrier means that those single points put the top's structure under the landing's, so that they show no barrier at that structure. The top is a crossing of two electronic states, and not a smooth saddle. Other functionals would put that crossing elsewhere, so their single points there are probably too low.", "r²SCAN+rVV10": 0.11, "HSE06+rVV10": 0.05, "rev-vdW-DF2": -0.01, "RPBE": 0.15}, {"member": "Mo", "note": "A trap lies on the path, out of which the atom has to climb about 1.8 eV in r²SCAN+rVV10, more than the barrier from above. The highest hop stays outside the sheet, on one face, so the crossing itself is easier than the barrier. In r²SCAN+rVV10 the cell's moment is 6 μB at the upper landing and 4 at the top, so the barrier assumes that the spin changes freely on the way. The top is a crossing of two electronic states, and not a smooth saddle. Other functionals would put that crossing elsewhere, so their single points there are probably too low.", "r²SCAN+rVV10": 0.43, "HSE06+rVV10": 0.32, "rev-vdW-DF2": 0.16, "RPBE": 0.34}, {"member": "Ru", "note": "A trap lies on the path, out of which the atom has to climb about 2.3 eV in r²SCAN+rVV10, more than the barrier from above. The highest hop stays outside the sheet, on one face, so the crossing itself is easier than the barrier.", "r²SCAN+rVV10": 0.04, "HSE06+rVV10": 0.03, "rev-vdW-DF2": 0.12, "RPBE": 0.1}, {"member": "Rh", "note": "A trap lies on the path, out of which the atom has to climb about 2.5 eV in r²SCAN+rVV10, more than the barrier from above. The finer k-mesh moved r²SCAN+rVV10's barrier from 0.14 to 0.20 eV, so it probably depends on the cell's size too.", "r²SCAN+rVV10": 0.2, "HSE06+rVV10": 0.34, "rev-vdW-DF2": 0.14, "RPBE": 0.28}, {"member": "Pd", "note": "A trap lies on the path, out of which the atom has to climb about 1.1 eV in r²SCAN+rVV10, more than the barrier from above.", "r²SCAN+rVV10": 0.42, "HSE06+rVV10": 0.49, "rev-vdW-DF2": 0.48, "RPBE": 0.73}, {"member": "Ag", "r²SCAN+rVV10": 1.16, "HSE06+rVV10": 1.21, "rev-vdW-DF2": 1.35, "RPBE": 1.66}, {"member": "Cd", "r²SCAN+rVV10": 2.71, "HSE06+rVV10": 2.7, "rev-vdW-DF2": 3.16, "RPBE": 3.66}, {"member": "In", "r²SCAN+rVV10": 2.92, "HSE06+rVV10": 2.82, "rev-vdW-DF2": 3.3, "RPBE": 3.6}, {"member": "Sn", "note": "In r²SCAN+rVV10 the cell's moment is 2 μB at the upper landing and 0 at the top, so the barrier assumes that the spin changes freely on the way.", "r²SCAN+rVV10": 1.97, "HSE06+rVV10": 1.95, "rev-vdW-DF2": 1.75, "RPBE": 1.67}, {"member": "Sb", "note": "In r²SCAN+rVV10 the cell's moment is 3 μB at the upper landing and 1 at the top, so the barrier assumes that the spin changes freely on the way.", "r²SCAN+rVV10": 2.77, "HSE06+rVV10": 2.52, "rev-vdW-DF2": 2.45, "RPBE": 3.0}, {"member": "Cs", "note": "The finer k-mesh moved r²SCAN+rVV10's barrier from 4.66 to 4.94 eV, so it probably depends on the cell's size too. On that mesh the guest leaves a band partly filled, which at this coverage costs an energy that a lone atom wouldn't pay.", "r²SCAN+rVV10": 4.94, "HSE06+rVV10": 4.71, "rev-vdW-DF2": 4.42, "RPBE": 4.62}, {"member": "Hf", "note": "A trap lies on the path, out of which the atom has to climb about 4.2 eV in r²SCAN+rVV10, more than the barrier from above. The highest hop stays outside the sheet, on one face, so the crossing itself is easier than the barrier.", "r²SCAN+rVV10": 0.05, "HSE06+rVV10": 0.04, "rev-vdW-DF2": 0.07, "RPBE": 0.11}, {"member": "Ta", "note": "A trap lies on the path, out of which the atom has to climb about 1.7 eV in r²SCAN+rVV10, more than the barrier from above.", "r²SCAN+rVV10": 0.08, "HSE06+rVV10": 0.13, "rev-vdW-DF2": 0.29, "RPBE": 0.42}, {"member": "Re", "note": "A trap lies on the path, out of which the atom has to climb about 3.9 eV in r²SCAN+rVV10, more than the barrier from above. The highest hop stays outside the sheet, on one face, so the crossing itself is easier than the barrier. The finer k-mesh moved r²SCAN+rVV10's barrier from 0.14 to 0.09 eV, so it probably depends on the cell's size too.", "r²SCAN+rVV10": 0.09, "HSE06+rVV10": 0.05, "rev-vdW-DF2": 0.09, "RPBE": 0.14}, {"member": "Ir", "note": "A trap lies on the path, out of which the atom has to climb about 1.7 eV in r²SCAN+rVV10, more than the barrier from above.", "r²SCAN+rVV10": 0.38, "HSE06+rVV10": 0.4, "rev-vdW-DF2": 0.41, "RPBE": 0.56}, {"member": "Pt", "note": "A trap lies on the path, out of which the atom has to climb about 2.6 eV in r²SCAN+rVV10, more than the barrier from above.", "r²SCAN+rVV10": 0.99, "HSE06+rVV10": 0.99, "rev-vdW-DF2": 0.9, "RPBE": 0.94}, {"member": "Au", "note": "A trap lies on the path, out of which the atom has to climb about 1.7 eV in r²SCAN+rVV10, more than the barrier from above.", "r²SCAN+rVV10": 1.01, "HSE06+rVV10": 0.97, "rev-vdW-DF2": 1.13, "RPBE": 1.6}, {"member": "Pb", "note": "In r²SCAN+rVV10 the cell's moment is 2 μB at the upper landing and 0 at the top, so the barrier assumes that the spin changes freely on the way.", "r²SCAN+rVV10": 2.97, "HSE06+rVV10": 2.71, "rev-vdW-DF2": 2.72, "RPBE": 3.14}, {"member": "Bi", "note": "In r²SCAN+rVV10 the cell's moment is 3 μB at the upper landing and 1 at the top, so the barrier assumes that the spin changes freely on the way.", "r²SCAN+rVV10": 3.53, "HSE06+rVV10": 3.19, "rev-vdW-DF2": 3.02, "RPBE": 3.58}]}, {"quantity": "the atom's binding energy in the deepest minimum that was found at the opening with the sheet's atoms in their places, from the free atom (positive where it binds), in eV", "methods_and_checks": ["Plane-wave PAW DFT in our DFT code, on a neutral, free-standing sheet. r²SCAN+rVV10 (in TaS₂ and NbS₂, rev-vdW-DF2) relaxed the minima and paths, which the learned potential PET-MAD-S 1.6 proposed, and the other functionals are single points at its structures. The barriers are unchecked, as we found no measured one for a metal's passage through a known opening. Against related measurements, mostly on supported sheets or bulk crystals, r²SCAN+rVV10 missed two of our marks. Taking a top under the free atom's energy plus 0.3 eV as passable, it gave 4 of 5 reported outcomes (3 of them inferred with DFT's help), but not the only one that was blocked, Au at bilayer silica. For K on graphene it gave a binding 46% (0.46 eV) stronger, and a height just over 7% lower, than those on graphite, against marks of 25% and 7%. It met our marks on 6 bond lengths in graphene's holes (1.2% off on average; 4 are EXAFS fits of N-doped carbon powders) and on adatoms' sites and magnetism (5 of 6 right, but not Co's site). The search can miss a lower path or minimum. A second one, with other random starts and twice the effort, moved 5 of 58 random cases' barriers by over 0.1 eV: one down by 0.4 eV (53%), and four up by 8 to 14%. Another learned potential led DFT to a barrier over 0.1 eV lower in 2 of 27 (by 4 to 5%), and to such a deeper minimum in 1 of 28 (by 7% of its binding). Cells about twice as large moved 10 barriers by 0.05 eV on average (1.5% of their mean, but 45% of the smallest), and their binding energies by up to 7%, though the cases that depend most on the k-mesh weren't among them. In 4 cases VASP, on the same structures, differed by up to 0.02 eV in the barrier (at most 8%) and up to 0.13 eV in the binding energy (29% of that one)."], "members": [{"member": "Li", "r²SCAN+rVV10": 1.19, "HSE06+rVV10": 1.18, "rev-vdW-DF2": 1.21, "RPBE": 0.95}, {"member": "Na", "r²SCAN+rVV10": 0.87, "HSE06+rVV10": 0.81, "rev-vdW-DF2": 0.76, "RPBE": 0.49}, {"member": "Mg", "r²SCAN+rVV10": 0.13, "HSE06+rVV10": 0.18, "rev-vdW-DF2": 0.17, "RPBE": -0.05}, {"member": "Al", "r²SCAN+rVV10": 0.8, "HSE06+rVV10": 0.89, "rev-vdW-DF2": 1.0, "RPBE": 0.59}, {"member": "K", "r²SCAN+rVV10": 1.27, "HSE06+rVV10": 1.22, "rev-vdW-DF2": 1.15, "RPBE": 0.8}, {"member": "Ca", "r²SCAN+rVV10": 1.8, "HSE06+rVV10": 1.51, "rev-vdW-DF2": 1.59, "RPBE": 1.11}, {"member": "Sc", "note": "In r²SCAN+rVV10 a minimum with an atom of the sheet out of its place lies 0.81 eV deeper.", "r²SCAN+rVV10": 2.57, "HSE06+rVV10": 2.27, "rev-vdW-DF2": 2.68, "RPBE": 2.14}, {"member": "Ti", "note": "In r²SCAN+rVV10 a minimum with an atom of the sheet out of its place lies 1.31 eV deeper.", "r²SCAN+rVV10": 2.0, "HSE06+rVV10": 1.85, "rev-vdW-DF2": 2.54, "RPBE": 1.93}, {"member": "V", "r²SCAN+rVV10": 2.24, "HSE06+rVV10": 2.0, "rev-vdW-DF2": 2.49, "RPBE": 1.87}, {"member": "Cr", "r²SCAN+rVV10": 0.9, "HSE06+rVV10": 0.55, "rev-vdW-DF2": 1.29, "RPBE": 0.65}, {"member": "Mn", "r²SCAN+rVV10": 1.08, "HSE06+rVV10": 0.22, "rev-vdW-DF2": 1.54, "RPBE": 1.05}, {"member": "Fe", "r²SCAN+rVV10": 2.74, "HSE06+rVV10": 1.76, "rev-vdW-DF2": 2.97, "RPBE": 2.29}, {"member": "Co", "r²SCAN+rVV10": 3.43, "HSE06+rVV10": 2.5, "rev-vdW-DF2": 3.74, "RPBE": 2.93}, {"member": "Ni", "r²SCAN+rVV10": 3.86, "HSE06+rVV10": 3.03, "rev-vdW-DF2": 3.92, "RPBE": 3.11}, {"member": "Cu", "note": "The finer k-mesh moved r²SCAN+rVV10's barrier from 0.48 to 0.40 eV, so it probably depends on the cell's size too.", "r²SCAN+rVV10": 1.57, "HSE06+rVV10": 1.09, "rev-vdW-DF2": 1.05, "RPBE": 0.44}, {"member": "Zn", "r²SCAN+rVV10": 0.12, "HSE06+rVV10": 0.14, "rev-vdW-DF2": 0.11, "RPBE": -0.09}, {"member": "Ga", "r²SCAN+rVV10": 0.78, "HSE06+rVV10": 0.81, "rev-vdW-DF2": 0.94, "RPBE": 0.46}, {"member": "Sr", "r²SCAN+rVV10": 1.84, "HSE06+rVV10": 1.61, "rev-vdW-DF2": 1.51, "RPBE": 1.03}, {"member": "Y", "note": "In r²SCAN+rVV10 a minimum with an atom of the sheet out of its place lies 0.96 eV deeper.", "r²SCAN+rVV10": 2.76, "HSE06+rVV10": 2.78, "rev-vdW-DF2": 2.82, "RPBE": 2.22}, {"member": "Zr", "note": "In r²SCAN+rVV10 a minimum with an atom of the sheet out of its place lies 1.75 eV deeper. At the landing from above the guest has pulled one of the sheet's atoms from its place, so the opening has changed.", "r²SCAN+rVV10": 3.01, "HSE06+rVV10": 3.27, "rev-vdW-DF2": 3.6, "RPBE": 2.95}, {"member": "Nb", "note": "In r²SCAN+rVV10 a minimum with an atom of the sheet out of its place lies 0.2 eV deeper. The top is a crossing of two electronic states, and not a smooth saddle. Other functionals would put that crossing elsewhere, so their single points there are probably too low.", "r²SCAN+rVV10": 3.18, "HSE06+rVV10": 3.28, "rev-vdW-DF2": 3.86, "RPBE": 3.04}, {"member": "Mo", "note": "The top is a crossing of two electronic states, and not a smooth saddle. Other functionals would put that crossing elsewhere, so their single points there are probably too low.", "r²SCAN+rVV10": 2.51, "HSE06+rVV10": 2.65, "rev-vdW-DF2": 3.26, "RPBE": 2.33}, {"member": "Ru", "r²SCAN+rVV10": 4.9, "HSE06+rVV10": 4.75, "rev-vdW-DF2": 5.29, "RPBE": 4.19}, {"member": "Rh", "note": "The finer k-mesh moved r²SCAN+rVV10's barrier from 0.14 to 0.20 eV, so it probably depends on the cell's size too.", "r²SCAN+rVV10": 4.75, "HSE06+rVV10": 4.53, "rev-vdW-DF2": 4.94, "RPBE": 3.88}, {"member": "Pd", "r²SCAN+rVV10": 3.37, "HSE06+rVV10": 2.94, "rev-vdW-DF2": 2.98, "RPBE": 2.04}, {"member": "Ag", "r²SCAN+rVV10": 0.53, "HSE06+rVV10": 0.39, "rev-vdW-DF2": 0.47, "RPBE": -0.07}, {"member": "Cd", "r²SCAN+rVV10": 0.15, "HSE06+rVV10": 0.16, "rev-vdW-DF2": 0.12, "RPBE": -0.14}, {"member": "In", "r²SCAN+rVV10": 0.8, "HSE06+rVV10": 0.83, "rev-vdW-DF2": 0.93, "RPBE": 0.41}, {"member": "Sn", "r²SCAN+rVV10": 0.82, "HSE06+rVV10": 0.79, "rev-vdW-DF2": 0.86, "RPBE": 0.36}, {"member": "Sb", "r²SCAN+rVV10": 0.18, "HSE06+rVV10": 0.22, "rev-vdW-DF2": 0.22, "RPBE": -0.09}, {"member": "Cs", "note": "The finer k-mesh moved r²SCAN+rVV10's barrier from 4.66 to 4.94 eV, so it probably depends on the cell's size too. On that mesh the guest leaves a band partly filled, which at this coverage costs an energy that a lone atom wouldn't pay.", "r²SCAN+rVV10": 1.48, "HSE06+rVV10": 1.45, "rev-vdW-DF2": 1.35, "RPBE": 0.93}, {"member": "Hf", "note": "In r²SCAN+rVV10 a minimum with an atom of the sheet out of its place lies 2.44 eV deeper.", "r²SCAN+rVV10": 2.81, "HSE06+rVV10": 2.86, "rev-vdW-DF2": 3.03, "RPBE": 2.23}, {"member": "Ta", "note": "In r²SCAN+rVV10 a minimum with an atom of the sheet out of its place lies 0.42 eV deeper.", "r²SCAN+rVV10": 4.07, "HSE06+rVV10": 4.03, "rev-vdW-DF2": 4.19, "RPBE": 3.51}, {"member": "Re", "note": "The finer k-mesh moved r²SCAN+rVV10's barrier from 0.14 to 0.09 eV, so it probably depends on the cell's size too.", "r²SCAN+rVV10": 4.2, "HSE06+rVV10": 4.1, "rev-vdW-DF2": 4.26, "RPBE": 3.34}, {"member": "Ir", "r²SCAN+rVV10": 5.62, "HSE06+rVV10": 5.52, "rev-vdW-DF2": 5.77, "RPBE": 4.89}, {"member": "Pt", "r²SCAN+rVV10": 5.23, "HSE06+rVV10": 5.06, "rev-vdW-DF2": 5.05, "RPBE": 4.21}, {"member": "Au", "r²SCAN+rVV10": 1.51, "HSE06+rVV10": 1.26, "rev-vdW-DF2": 1.3, "RPBE": 0.68}, {"member": "Pb", "r²SCAN+rVV10": 0.76, "HSE06+rVV10": 0.75, "rev-vdW-DF2": 0.81, "RPBE": 0.32}, {"member": "Bi", "r²SCAN+rVV10": 0.2, "HSE06+rVV10": 0.24, "rev-vdW-DF2": 0.24, "RPBE": -0.09}], "agreement": {"margin": 0.1, "all methods": {"on_each_member's_sign": {"agree": 33, "disagree": 1, "too_close_to_tell": 5}, "on_each_pair's_order": {"agree": 629, "disagree": 48, "too_close_to_tell": 64}}, "HSE06+rVV10 against r²SCAN+rVV10": {"on_each_member's_sign": {"agree": 39, "disagree": 0}, "on_each_pair's_order": {"agree": 665, "disagree": 23, "too_close_to_tell": 53}, "mean_difference": -0.168, "mean_absolute_difference_as_percent_of_the_mean_size": 10.1, "mean_absolute_difference_in_changes_between_members_as_percent_of_their_mean_size": 17.1}, "rev-vdW-DF2 against r²SCAN+rVV10": {"on_each_member's_sign": {"agree": 39, "disagree": 0}, "on_each_pair's_order": {"agree": 673, "disagree": 16, "too_close_to_tell": 52}, "mean_difference": 0.102, "mean_absolute_difference_as_percent_of_the_mean_size": 10.5, "mean_absolute_difference_in_changes_between_members_as_percent_of_their_mean_size": 17.5}, "RPBE against r²SCAN+rVV10": {"on_each_member's_sign": {"agree": 33, "disagree": 1, "too_close_to_tell": 5}, "on_each_pair's_order": {"agree": 657, "disagree": 19, "too_close_to_tell": 65}, "mean_difference": -0.492, "mean_absolute_difference_as_percent_of_the_mean_size": 23.4, "mean_absolute_difference_in_changes_between_members_as_percent_of_their_mean_size": 19.3}}}]}